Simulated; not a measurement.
{"formula": "RbAlSiO4", "space_group": "Pna2_1", "property": "Bader charges", "method": {"name": "r²SCAN, with Bader's analysis of the density", "program": "our DFT code", "known_error": "In our tests on over 100 crystals, our DFT code's and VASP's mean charges of an element differed by 0.01 e in the median, and by about 0.3 e at most, in perchlorates, where our DFT code's match a calculation with all the electrons."}, "notes": ["A Bader charge is not an oxidation state: in a salt it's usually smaller, and in an alloy it also counts how the atoms share the space.", "Our own script averages the atoms' charges, and gives any maximum of the density on a bond between two like atoms of a non-metal or metalloid to those atoms.", "The remaining notes are on the crystal's structure and ground state.", "The gap in r²SCAN is typically 20 to 30% too narrow, by our tests."], "structure": {"cell": {"a": 8.756, "b": 9.209, "c": 5.324}, "sites": [["Rb", "4a", 0.0011, 0.2065, 0], ["Al", "4a", 0.1875, 0.5832, 0.0196], ["Si", "4a", 0.1934, 0.416, 0.52], ["O", "4a", 0.0097, 0.415, 0.5184], ["O", "4a", 0.2423, 0.9595, 0.743], ["O", "4a", 0.2429, 0.0337, 0.2237], ["O", "4a", 0.2476, 0.7564, 0.1024]], "relaxed_in": "r²SCAN", "starting_structure": "a calculated one from the Materials Project"}, "values": {"mean_charges_e": {"Rb": 0.89, "Al": 2.58, "Si": 3.34, "O": -1.7}, "mean_basin_volumes_Å3": {"Rb": 26.9, "Al": 3.5, "Si": 2.7, "O": 18.2}}, "ground_state": {"method": "r²SCAN", "program": "our DFT code", "energy_above_hull_meV_per_atom": 0, "magnetic_order": "none"}, "run_times": {"this_property": ["Our DFT code, r²SCAN single point with Bader charges (28 atoms, 90 k-points): 17 s on 16 vCPUs (AMD EPYC)."]}}